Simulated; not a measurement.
{"formula": "BiPdTe", "space_group": "P2_13", "property": "plasma frequency and Fermi velocity", "method": {"name": "r²SCAN+rVV10", "program": "The DFT code and BoltzTraP2 26.3.1", "known_error": "In our tests on 28 metals, its plasma frequencies missed the measured ones by 13% in the median and were mostly too high, most of all in the magnets Fe and FeSn, at 1.7 and 2.6 times the measured."}, "notes": ["BoltzTraP2 interpolated the bands from 48 irreducible k-points. The sums over the Fermi surface are at 300 K, without spin–orbit coupling. The plasma frequency is Drude's, unscreened. All electrons are taken to have one mean free path λ, which isn't calculated. Correlations that make electrons heavier are left out."], "structure": {"cell": {"a": 6.688}, "sites": [["Bi", "4a", 0.3688, 0.3688, 0.3688], ["Pd", "4a", 0.0038, 0.0038, 0.0038], ["Te", "4a", 0.626, 0.626, 0.626]], "relaxed_in": "r²SCAN+rVV10", "starting_structure": "a calculated one from the Materials Project"}, "values": {"plasma_frequency_eV": 3.48, "rms_fermi_velocity_1e5_m_per_s": 5.0, "resistivity_times_mean_free_path_1e-16_ohm_m2": 21.6}, "ground_state": {"method": "r²SCAN+rVV10", "program": "dft", "energy_above_hull_meV_per_atom": 0, "magnetic_order": "none"}, "run_times": {"this_property": ["r²SCAN+rVV10 single point with band energies, 3 runs (12 atoms, 250 k-points): from 11 s (bands at 22 k-points) to 40 s (bands at 320 k-points) on 16 vCPUs (AMD EPYC), summing to 66 s.", "BoltzTraP2, band interpolation and Boltzmann transport, 2 runs (12 atoms, 4 bands): 3 s (22 irreducible k-points) and 3 s (48 irreducible k-points) on 4 vCPUs (AMD EPYC).", "Together these used 18 vCPU-minutes."]}}